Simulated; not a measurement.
{"material": "amorphous Ge₉Se₈₁S₁₀", "nominal_atomic_percent": {"Ge": 9.0, "S": 10.0, "Se": 81.0}, "how_its_cells_were_made": "A learned potential (a NEP) cooled 6 melts of about 100 atoms (starting temperature 1200 K) at 0.7 K/ps, under 0.3 GPa, and another, PET-MAD, annealed them. VASP, in r²SCAN+rVV10 without spin, then relaxed each glass's atoms and volume at 0 K. The melts were cooled under a load, which was chosen to bring six trial glasses near their measured densities. So fast a quench leaves more disorder than a real glass has, and the composition may really crystallise or unmix.", "cell": "Number 1 of 6. One cell's values scatter about the glass's.", "atoms_in_the_cell": {"Ge": 9, "S": 10, "Se": 81}, "structure": {"method": "A learned potential's quench, last relaxed in r²SCAN+rVV10 by our DFT code.", "cubic_cell_side_angstrom": 14.465, "positions_angstrom": {"Ge": [[12.45, 13.99, 11.44], [5.14, 0.79, 8.04], [8.0, 2.43, 6.67], [14.12, 7.81, 11.76], [0.77, 14.18, 2.87], [9.92, 5.07, 7.75], [4.94, 4.36, 7.06], [2.36, 9.88, 12.34], [10.72, 9.34, 1.36]], "S": [[11.8, 4.01, 10.44], [9.12, 2.46, 14.17], [2.03, 1.37, 2.0], [10.19, 11.56, 12.15], [12.75, 13.24, 9.33], [3.49, 0.65, 6.5], [10.76, 9.2, 3.61], [6.86, 10.97, 9.54], [0.79, 9.08, 6.56], [6.07, 8.57, 4.77]], "Se": [[10.46, 9.8, 10.93], [11.5, 5.9, 9.35], [8.56, 6.41, 4.11], [7.22, 0.23, 7.06], [5.45, 6.44, 8.15], [6.44, 3.67, 5.35], [6.38, 12.84, 10.72], [13.9, 13.49, 1.02], [2.52, 11.15, 1.9], [1.92, 0.47, 8.08], [2.77, 4.94, 6.18], [12.75, 11.93, 2.43], [12.04, 7.28, 12.84], [9.48, 13.7, 4.48], [6.04, 3.29, 1.03], [8.0, 3.02, 12.33], [4.45, 13.66, 9.72], [4.41, 11.12, 7.04], [3.22, 7.0, 8.55], [14.17, 13.41, 6.21], [1.73, 9.94, 10.03], [10.03, 0.47, 13.72], [12.68, 11.6, 5.58], [5.09, 2.96, 8.99], [3.98, 4.38, 0.91], [7.88, 11.9, 4.56], [10.45, 0.79, 11.39], [12.02, 4.01, 14.04], [8.49, 7.93, 9.41], [14.35, 4.14, 13.62], [2.49, 5.68, 10.45], [1.42, 11.85, 13.31], [14.19, 6.77, 3.97], [10.52, 10.5, 8.55], [0.24, 6.08, 10.14], [4.71, 9.92, 12.78], [5.2, 7.72, 13.48], [7.55, 5.09, 0.73], [4.97, 10.01, 9.1], [8.73, 8.55, 0.32], [3.6, 0.03, 13.57], [13.73, 3.32, 2.68], [3.75, 5.39, 2.99], [10.83, 7.07, 4.21], [6.41, 1.42, 11.82], [14.24, 3.4, 7.75], [14.28, 8.9, 3.15], [12.43, 2.23, 1.05], [10.61, 11.74, 1.5], [13.88, 9.87, 10.59], [8.67, 3.35, 8.75], [0.07, 7.06, 6.42], [10.08, 2.08, 5.53], [1.39, 7.97, 13.36], [0.51, 4.88, 1.24], [8.98, 4.72, 2.51], [12.43, 2.51, 8.91], [6.07, 12.82, 3.48], [5.64, 6.46, 11.57], [8.4, 6.85, 7.27], [1.17, 13.13, 11.26], [11.07, 14.15, 8.29], [13.9, 0.63, 4.64], [8.52, 0.6, 2.78], [2.04, 12.42, 3.87], [3.92, 0.36, 1.42], [2.71, 3.63, 4.25], [2.2, 8.98, 2.61], [13.49, 10.26, 7.3], [7.97, 6.44, 11.16], [12.65, 8.21, 0.52], [11.04, 4.27, 5.79], [4.12, 9.33, 5.58], [9.31, 12.42, 8.44], [12.17, 12.18, 12.94], [7.32, 13.51, 1.54], [4.2, 2.01, 12.51], [5.74, 8.51, 2.57], [0.04, 0.52, 12.12], [7.16, 9.95, 1.38], [1.64, 2.63, 8.95]]}}, "density": {"method": "The volume that VASP's r²SCAN+rVV10 gave after the learned potential's quench.", "known_error": "It was about 4% under the measured density in 32 chalcogenide glasses and films.", "g_per_cm3": 4.04}, "thermal_conductivity": {"method": "Calculated by the harmonic theory of Allen and Feldman, in r²SCAN+rVV10 without spin, by our plane-wave PAW DFT code. That relaxed the cell's atoms again at its volume, to 0.003 eV/Å, and found its force constants by perturbation theory, at 300 eV and Γ. They were interpolated to 4×4×4 wavevectors, with the long-ranged forces of the Born charges. A mode's diffusivity sums its couplings to the others by the heat flux, and we gave that sum's delta function a Gaussian's standard deviation of 0.37 meV, which is four spacings of the lower half of the modes. The modes have Bose–Einstein statistics, and the structure is frozen at every temperature. Anharmonicity, the long free paths of sound waves, any electrons' heat and a film's interfaces are left out.", "known_error": "It usually reads low, and it failed its check on changes. For about 35 chalcogenide glasses and films at room temperature, it gave a median of about 0.75 of the measured value, and 0.6 to 1.15 for eight in ten. Most bulk selenides read about 0.7, as did Ge₂Sb₂Te₅, the best-measured film, while one laboratory's films and two Te-rich glasses mostly read high. It followed the changes among bulk Ge–Ga–Se glasses, but among like tellurides it did worse than assuming none. Other temperatures are unchecked, and many such glasses soften or crystallise below 600 K.", "at_300_k_w_per_m_k": 0.126, "along_x_y_and_z_at_300_k_w_per_m_k": [0.148, 0.116, 0.115], "by_temperature_w_per_m_k": {"100 K": 0.118, "150 K": 0.123, "200 K": 0.125, "250 K": 0.126, "300 K": 0.126, "400 K": 0.127, "500 K": 0.127, "600 K": 0.127}}, "dielectric_response": {"method": "Perturbation theory in r²SCAN+rVV10 by our DFT code, on one shifted k-point, with the ions' part from the harmonic modes at Γ. One soft mode can dominate that part in a cell.", "known_error": "These weren't checked against measurements, and defect levels in a quenched cell's gap can inflate them. In 99 chalcogenide cells the electronic constant was a median 6% above that of a method in VASP, and the static one 9%.", "electronic_dielectric_constant": 6.87, "static_dielectric_constant": 8.25, "mean_born_charges_e": {"Ge": 2.36, "S": -0.5, "Se": -0.2}}, "run_times": ["r²SCAN+rVV10 relaxation, perturbation theory with a field and Allen–Feldman sums in our DFT code (100 atoms): 1,042 s on 16 vCPUs (AMD EPYC)."]}